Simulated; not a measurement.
{"formula": "Hf2TaNbGe2", "space_group": "Immm", "property": "Bader charges", "method": {"name": "r²SCAN, with Bader's analysis of the density", "program": "our DFT code", "known_error": "In our tests on over 100 crystals, our DFT code's and VASP's mean charges of an element differed by 0.01 e in the median, and by about 0.3 e at most, in perchlorates, where our DFT code's match a calculation with all the electrons."}, "notes": ["A Bader charge is not an oxidation state: in a salt it's usually smaller, and in an alloy it also counts how the atoms share the space.", "Our own script averages the atoms' charges, and gives any maximum of the density on a bond between two like atoms of a non-metal or metalloid to those atoms.", "Electrons between the atoms, as in an electride, count as an atom's unless the density has a maximum there.", "The values leave out spin–orbit coupling."], "structure": {"cell": {"a": 3.825, "b": 3.879, "c": 14.748}, "sites": [["Hf", "4i", 0, 0, 0.3235], ["Ta", "2b", 0, 0.5, 0.5], ["Nb", "2d", 0.5, 0, 0.5], ["Ge", "4i", 0, 0, 0.136]], "relaxed_in": "r²SCAN", "starting_structure": "a calculated one from the Open Quantum Materials Database"}, "values": {"mean_charges_e": {"Hf": 1.39, "Ta": 0.34, "Nb": 0.38, "Ge": -1.76}, "mean_basin_volumes_Å3": {"Hf": 15.7, "Ta": 17.0, "Nb": 16.0, "Ge": 22.5}}, "ground_state": {"method": "r²SCAN", "program": "our DFT code", "energy_above_hull_meV_per_atom": 8, "magnetic_order": "none"}, "run_times": {"this_property": ["Our DFT code, r²SCAN single point with Bader charges (6 atoms, 800 k-points): 36 s on 4 vCPUs (AMD EPYC)."]}}